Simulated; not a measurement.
{"formula": "CsCuSe4", "space_group": "P2_12_12_1", "property": "relaxed structure and formation energy", "method": {"name": "r²SCAN+rVV10", "program": "dft"}, "notes": ["A learned potential took the relaxation's first steps, and DFT finished it. No distortion of lower symmetry was looked for, except any that an order of spins or orbitals brings, so the crystal may be unstable against one.", "The hull is built from a list of measured and predicted phases of these elements, in the same method. Most of those were relaxed by a learned potential and then loosely by DFT, which in a few left the potential's cell as it was.", "In our tests the cohesive energies of 22 transition metals missed by 0.4 eV per atom on average, and a compound carries its elements' errors in proportion.", "A label such as Se1 counts that element's sites, in the structure's order.", "The formation energy is relative to bcc Cs, fcc Cu and trigonal Se.", "Our list of phases has no other structure of this formula, so none was compared.", "r²SCAN+rVV10 puts Cu's and Ag's filled d levels too high, so such a compound's gap is typically 0.6 to 1.1 eV too narrow, and can close."], "values": {"formation_energy_eV_per_atom": -0.514, "energy_above_hull_meV_per_atom": 0, "cohesive_energy_eV_per_atom": 3.13, "band_gap_eV": 1.3, "gap_is_direct": false, "least_direct_gap_eV": 1.34, "density_g_per_cm3": 4.95, "volume_Å3_per_atom": 28.63, "magnetic_order": "none", "dimensions_of_bonding": 3, "is_polar": false, "nearest_neighbours_Å": {"Se–Se": 2.37, "Cu–Se": 2.38, "Cs–Se": 3.59}, "neighbours": {"Cs": "11 Se at 3.59 to 4.07 Å and 2 Cu at 3.87 and 4.00 Å [1 more Se at 4.50 Å]", "Cu": "4 Se at 2.38 to 2.46 Å [CuSe₄ tetrahedron, angles 99 to 122°; 1 more Se at 3.17 Å]", "Se1": "2 Se at 2.37 and 2.41 Å (101° apart) and 2 Cs at 3.59 and 3.75 Å", "Se2": "2 Cu at 2.38 and 2.43 Å, 1 Se at 2.41 Å and 3 Cs (1 at 3.60, 1 at 3.88 and 1 at 4.07 Å)", "Se3": "1 Se at 2.37 Å, 1 Cu at 2.41 Å (Se–Se–Cu 99°) and 3 Cs (1 at 3.64, 1 at 3.66 and 1 at 3.77 Å)", "Se4": "2 Se at 2.41 Å, 1 Cu at 2.46 Å and 3 Cs (1 at 3.65, 1 at 3.75 and 1 at 3.88 Å)"}, "shortest_distances_of_other_pairs_Å": {"Cu–Cu": 3.83}, "lowest_mixture_of_other_formulas": [{"formula": "CsSe4", "space_group": "Pbcm", "share_of_atoms": 0.595, "formation_energy_eV_per_atom": -0.534, "structure_is_from": "the Materials Project"}, {"formula": "CsCu3Se3", "space_group": "Pm-3n", "share_of_atoms": 0.333, "formation_energy_eV_per_atom": -0.552, "structure_is_from": "Alexandria"}, {"formula": "CuSe2", "space_group": "Pnnm", "share_of_atoms": 0.071, "formation_energy_eV_per_atom": -0.147, "structure_is_from": "the Materials Project"}], "energy_above_that_mixture_meV_per_atom": -2}, "structure": {"cell": {"a": 5.525, "b": 8.957, "c": 13.883}, "sites": [["Cs", "4a", 0.1735, 0.0575, 0.3298], ["Cu", "4a", 0.0332, 0.1366, 0.0614], ["Se", "4a", 0.0856, 0.5853, 0.9338], ["Se", "4a", 0.1387, 0.6984, 0.5946], ["Se", "4a", 0.165, 0.8841, 0.0911], ["Se", "4a", 0.1625, 0.3639, 0.8401]], "relaxed_in": "r²SCAN+rVV10", "before_relaxation": {"source": "a calculated one from the Materials Project", "space_group": "P2_12_12_1", "cell": {"a": 5.56, "b": 9.144, "c": 14.252}, "sites": [["Cs", "4a", 0.1774, 0.0604, 0.3292], ["Cu", "4a", 0.0363, 0.1368, 0.0597], ["Se", "4a", 0.0801, 0.5863, 0.9363], ["Se", "4a", 0.1323, 0.7039, 0.5922], ["Se", "4a", 0.1628, 0.8889, 0.0895], ["Se", "4a", 0.1649, 0.3685, 0.8462]]}}, "notes_on_the_results": {"notes": ["Through its 4 Se, Cu shares corners with 2 Cu (Cu–Se–Cu 105°). That count leaves out Cs.", "The relaxed crystal is itself among the listed phases, one from the Materials Project, and the Materials Project or the COD lists a sample in its space group.", "No moments survive from a start with parallel spins.", "The band gap is indirect, from Γ to the zone-boundary point k = (0.5, 0, 0). The least direct gap lies at the zone-boundary point k = (0.5, 0, 0). Here k is in the reciprocal axes of the conventional cell."], "on_the_method": {"known_error": "On compounds with a large volume per atom in our tests, it missed measured formation enthalpies by 0.06 eV per atom and volumes by 1.7% on average. Its competing phases and elements may have used any of our builds. Put on one zero, their energies agreed within 0.13 meV per atom in nine of ten, but about one magnetic run in fifty ended in another state."}}, "run_times": {"relaxation_and_ground_state": ["The learned potential PET-MAD, first guess at the structure, which DFT may not use (24 atoms): 12 s on 4 vCPUs (Intel Xeon).", "r²SCAN+rVV10 single point, 2 runs (24 atoms): 22 s (60 k-points) and 30 s (16 k-points, spin-polarised) on 16 vCPUs (AMD EPYC).", "r²SCAN+rVV10 relaxation (24 atoms, 16 k-points, 8 steps): 31 s on 16 vCPUs (AMD EPYC).", "r²SCAN+rVV10 single point with band energies, 2 runs (24 atoms, 16 k-points): 21 s (bands at 16 k-points) and 43 s (bands at 47 k-points) on 16 vCPUs (AMD EPYC).", "Together these used 40 vCPU-minutes."]}}